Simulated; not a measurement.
{"formula": "Sr2ZnN2", "space_group": "I4/mmm", "property": "point defect", "of": {"defect": "interstitial H"}, "method": {"name": "HSE06 supercell at one k-point, with the atoms held where r²SCAN left them after a search in PBEsol, and corrected for its size", "program": "VASP 6.6.1, with our DFT code for the band gap and the permittivities, and pydefect 0.10.1 for the correction", "known_error": "Hydrogen's levels were 0.09 eV from measured ones on average in eight semiconductors."}, "notes": ["Charges from +1 to −1 were calculated, in a supercell of 60 atoms whose images lie 10.9 Å apart. There, at one mean-value k-point, away from Γ, VASP relaxed nine defect structures with PBEsol, and then, with r²SCAN, the best at each charge that the defect held. A relaxation stops, often at its first step in the second functional, once it is predicted to gain under 4 meV more in the first or 8 meV in the second, and that gain is counted. One that runs out of steps may have up to 50 meV left. The size correction (after Kumagai and Oba) uses a static permittivity of 15.4.", "Only its likeliest places were calculated, so a lower one may have been missed. Only the nearest neighbours are listed, so longer bonds may be left out.", "The remaining notes are on the crystal's structure and ground state.", "The gap in r²SCAN is typically 20 to 30% too narrow, by our tests."], "caution": "Some of these results are doubtful; see the notes after them.", "structure": {"cell": {"a": 3.853, "c": 12.773}, "sites": [["Sr", "4e", 0, 0, 0.3415], ["Zn", "2a", 0, 0, 0], ["N", "4e", 0, 0, 0.1425]], "relaxed_in": "r²SCAN", "starting_structure": "a measured one from the Crystallography Open Database"}, "values": {"host_band_gap_eV": 1.67, "stable_charges": null, "transition_levels": [{"charges": "+1/-1", "above_valence_band_eV": null, "below_conduction_band_eV": null}]}, "ground_state": {"method": "r²SCAN", "program": "our DFT code", "energy_above_hull_meV_per_atom": 0, "magnetic_order": "none"}, "notes_on_the_results": {"notes": ["VASP then ran HSE06 on two of the defect's structures and on the perfect cell, with the atoms held. Those are the states that were stable in r²SCAN or might become so, and the hybrid hasn't tested any other charge. The valence-band top is the perfect cell's highest level, moved by r²SCAN's step from its k-point to the true top, and the gap of 1.7 eV is HSE06's by our DFT code.", "As the Fermi level rises through the gap, the defect's charge seems to go from +1 to −1. (+1/−1) isn't settled: at a charge of 0, the search for a trapped electron found only one that has at most a quarter of its orbital on any one atom, and whose depth this method can't give. Whatever that state's energy, the charges +1 and −1 cross 1.46 eV above the valence-band top and 0.22 eV below the conduction-band bottom, so the donor level is at least that deep. The charge of −1 may not be stable at all, since the state at a charge of 0 may lie lower.", "Counting from the valence-band top, the study from r²SCAN's energies, in the same gap, has (+1/−1) unsettled at 1.40 eV.", "At a charge of +1, it has 1 N at 1.03 Å. At a charge of −1, it has 2 Zn at 1.92 Å and 2 Sr at 2.38 Å."]}, "run_times": {"this_property": ["Our DFT code, r²SCAN single point (5 atoms, 100 k-points): 5 s on 4 vCPUs (AMD EPYC).", "Our DFT code, HSE06 single point with band energies (5 atoms, 147 k-points, bands at 3 k-points): 39 s on 16 vCPUs (AMD EPYC).", "Our DFT code, r²SCAN single point with band energies (5 atoms, 243 k-points, bands at 4 k-points): 7 s on 4 vCPUs (AMD EPYC).", "Our DFT code, r²SCAN DFPT Γ-point phonons, permittivity and Born charges with their ground state (5 atoms, 243 k-points, further k-points of its own for the field's response): 18 s on 16 vCPUs (AMD EPYC).", "pydefect, finite-size charge corrections, 17 runs: 2 to 4 s each on 4 vCPUs, summing to 43 s.", "Its runs, timed or not, include those on the perfect crystal, and the semilocal search for the defect's structures."]}}